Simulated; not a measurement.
{"formula": "Hf2Pt2AlSb", "space_group": "I-42d", "property": "spin–orbit splittings at the band edges", "method": {"name": "r²SCAN with spin–orbit coupling", "program": "dft", "known_error": "In our tests on 11 semiconductors with no atom heavier than tellurium, r²SCAN's split-off energies were typically 5% under the measured ones (in Carrier and Wei, arXiv:cond-mat/0403409), while its gaps are usually too narrow, and its spin splittings have had only one test against measurement (Sakano et al., arXiv:1205.3005)."}, "notes": ["The bands, and so the gap, were made self-consistent with spin–orbit coupling, with no atom moved.", "Coordinates of k are in the reciprocal axes of the conventional cell.", "The remaining notes are on the crystal's structure and ground state.", "In an intermetallic compound, boride, carbide or silicide of a transition metal, the gap in r²SCAN can be too wide as well as too narrow.", "With spin–orbit coupling a gap in r²SCAN is usually too narrow, so it needn't be nearer the real one than the gap without."], "structure": {"cell": {"a": 6.266, "c": 12.53}, "sites": [["Hf", "8c", 0, 0, 0.2455], ["Pt", "8d", 0.2393, 0.25, 0.125], ["Al", "4a", 0, 0, 0], ["Sb", "4b", 0, 0, 0.5]], "relaxed_in": "r²SCAN", "starting_structure": "a calculated one from the Open Quantum Materials Database"}, "values": {"r²SCAN_gap_without_the_coupling_eV": 1.15, "r²SCAN_gap_with_the_coupling_eV": 1.03, "valence_top_at": "near k = (0.06, 0.06, 0.08)", "conduction_bottom_at": "near k = (0.03, 0, 0)", "valence_spin_splitting_meV": 40, "conduction_spin_splitting_meV": 10, "conduction_spin_splitting_coefficient_α_eV_Å": 0.18}, "ground_state": {"method": "r²SCAN", "program": "dft", "energy_above_hull_meV_per_atom": 0, "magnetic_order": "none"}, "notes_on_the_results": {"notes": ["Without the coupling, the valence edge at Γ has three levels within 10 meV. With it, the second pair of levels there lies 3.0 meV lower than the first, and the third 431 meV lower. The closest fit to one threefold level has a split-off energy of 429 meV. That doesn't count as a value, since without the coupling another level lies 550 meV lower, and the coupling here may be strong enough to mingle the two.", "Without the coupling, the conduction edge isn't a threefold level that lies clear of the other bands, so it gets no split-off energy.", "Spins at the valence edge: the band's two branches lie 40 meV apart. The edge lies 0.089 Å⁻¹ from Γ, where time reversal makes them meet, and 7.3 meV higher than the band there. At Γ another level lies only 3.0 meV away, so no one linear coefficient describes it. In the directions that were tried, a step of 0.004 Å⁻¹ parts the two levels nearest the gap as an α of up to 0.19 eV Å would, which doesn't count.", "Spins at the conduction edge: the band's two branches lie 10 meV apart. The edge lies 0.028 Å⁻¹ from Γ, where time reversal makes them meet, and under 1 meV lower than the band there. Near Γ they part by 2αk, with a linear coefficient α of 0.18 eV Å across [0 0 1] and next to nothing along it. The spins turn the opposite way to k as k goes round the point, in Dresselhaus's pattern. Their component along any one axis makes up at most 50% of their squared length, with each direction of k weighted by its splitting squared. Rashba's pattern makes up 0% of the spins' squared length, with the same weights."]}, "run_times": {"this_property": ["r²SCAN+SOC single point with band energies (12 atoms, 36 k-points, with a search for the band edges over many further k-points): 52 s on 16 vCPUs (AMD EPYC)."]}}